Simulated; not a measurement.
{"series": "A surface atom takes its neighbour's end group and leaves with two (the surface: Si(100)-(2×1), with one Cl on each dimer atom; the site: 1; the atom's end groups: Cl; the atom's bonds to the solid: 3; the group that moves: Cl)", "what_changes": "the strain, in %", "about": "These values are gathered from the members' own records, and the series may have further members that aren't given here. A pair of members is compared in the methods that have both. The methods disagree on it if two put it in opposite orders, each by more than any stated margin, and it's otherwise too close to tell if one is within that margin. Signs are counted likewise. A percentage is null where the mean size is within the margin. Agreement between methods doesn't show that they're right.", "quantities": [{"quantity": "the barrier from the lowest earlier minimum on the surface to the saddle, in eV", "methods_and_checks": ["Plane-wave PAW DFT on slabs in VASP 6.6.1, with no zero-point terms. A learned potential proposed the structures, r²SCAN+rVV10 converged them, and any other method is a single point on those. Against seven measured activation energies of eliminations from silanes, halodisilanes and germanes in the gas, r²SCAN+rVV10 with zero-point terms was off by 0.18 eV on average (8%), and missed our mark on the changes between like reactions (0.28 eV off, or about 100% of their mean size). On those molecules ωB97M-V (7%) and CCSD(T) (5%) met our marks. Taking SiF₂, SiCl₂, GeCl₂ or GeBr₂ out of a whole dimer on a perfect (100) terrace needed about twice the energy that their measured desorption temperatures imply (2.1 eV or 93% more, for an assumed prefactor of 10¹⁴ per second), which missed our mark, so a real face probably loses them by another route. These checks, and any counts of repeated searches, are from calculations in our DFT code, another code. The quickest 26 of 28 steps that were searched afresh in both codes had the same sort of outcome, though in one a search found only a part of the path. Their r²SCAN+rVV10 barriers and other energies differed by a mean 0.018 eV (under 2%), and by at most 0.05 eV but for two reaction energies (0.13 and 0.28 eV), whose searches probably found different products. The other 2 weren't compared. RPBE has no dispersion term, so can put a state that dispersion binds, as it does a large adsorbed molecule, far too high. The methods' agreement is therefore also counted without it."], "members": [{"member": "-2", "note": "Its own record lists a doubt.", "r²SCAN+rVV10": 4.73, "HSE06-D3(BJ)": 4.82, "rev-vdW-DF2": 3.97, "RPBE": 3.72}, {"member": "2", "note": "Its own record lists a doubt. Its saddle is very loose, or another motion's.", "r²SCAN+rVV10": 5.71, "HSE06-D3(BJ)": 5.81, "rev-vdW-DF2": 4.98, "RPBE": 4.79}], "agreement": {"margin": 0.03, "all methods but RPBE": {"on_each_member's_sign": {"agree": 2, "disagree": 0}, "on_each_pair's_order": {"agree": 1, "disagree": 0}}, "all methods": {"on_each_member's_sign": {"agree": 2, "disagree": 0}, "on_each_pair's_order": {"agree": 1, "disagree": 0}}, "HSE06-D3(BJ) against r²SCAN+rVV10": {"on_each_member's_sign": {"agree": 2, "disagree": 0}, "on_each_pair's_order": {"agree": 1, "disagree": 0}, "mean_difference": 0.095, "mean_absolute_difference_as_percent_of_the_mean_size": 1.8, "mean_absolute_difference_in_changes_between_members_as_percent_of_their_mean_size": 1.0}, "rev-vdW-DF2 against r²SCAN+rVV10": {"on_each_member's_sign": {"agree": 2, "disagree": 0}, "on_each_pair's_order": {"agree": 1, "disagree": 0}, "mean_difference": -0.745, "mean_absolute_difference_as_percent_of_the_mean_size": 14.3, "mean_absolute_difference_in_changes_between_members_as_percent_of_their_mean_size": 3.1}, "RPBE against r²SCAN+rVV10": {"on_each_member's_sign": {"agree": 2, "disagree": 0}, "on_each_pair's_order": {"agree": 1, "disagree": 0}, "mean_difference": -0.965, "mean_absolute_difference_as_percent_of_the_mean_size": 18.5, "mean_absolute_difference_in_changes_between_members_as_percent_of_their_mean_size": 9.2}}}, {"quantity": "the largest rise on the whole way from the reactants to the products, any desorption included, in eV", "methods_and_checks": ["Plane-wave PAW DFT on slabs in VASP 6.6.1, with no zero-point terms. A learned potential proposed the structures, r²SCAN+rVV10 converged them, and any other method is a single point on those. Against seven measured activation energies of eliminations from silanes, halodisilanes and germanes in the gas, r²SCAN+rVV10 with zero-point terms was off by 0.18 eV on average (8%), and missed our mark on the changes between like reactions (0.28 eV off, or about 100% of their mean size). On those molecules ωB97M-V (7%) and CCSD(T) (5%) met our marks. Taking SiF₂, SiCl₂, GeCl₂ or GeBr₂ out of a whole dimer on a perfect (100) terrace needed about twice the energy that their measured desorption temperatures imply (2.1 eV or 93% more, for an assumed prefactor of 10¹⁴ per second), which missed our mark, so a real face probably loses them by another route. These checks, and any counts of repeated searches, are from calculations in our DFT code, another code. The quickest 26 of 28 steps that were searched afresh in both codes had the same sort of outcome, though in one a search found only a part of the path. Their r²SCAN+rVV10 barriers and other energies differed by a mean 0.018 eV (under 2%), and by at most 0.05 eV but for two reaction energies (0.13 and 0.28 eV), whose searches probably found different products. The other 2 weren't compared. RPBE has no dispersion term, so can put a state that dispersion binds, as it does a large adsorbed molecule, far too high. The methods' agreement is therefore also counted without it."], "members": [{"member": "-2", "note": "Its own record lists a doubt.", "r²SCAN+rVV10": 5.19, "HSE06-D3(BJ)": 5.45, "rev-vdW-DF2": 4.48, "RPBE": 3.72}, {"member": "2", "note": "Its own record lists a doubt.", "r²SCAN+rVV10": 5.9, "HSE06-D3(BJ)": 6.09, "rev-vdW-DF2": 5.36, "RPBE": 4.93}], "agreement": {"margin": 0.03, "all methods but RPBE": {"on_each_member's_sign": {"agree": 2, "disagree": 0}, "on_each_pair's_order": {"agree": 1, "disagree": 0}}, "all methods": {"on_each_member's_sign": {"agree": 2, "disagree": 0}, "on_each_pair's_order": {"agree": 1, "disagree": 0}}, "HSE06-D3(BJ) against r²SCAN+rVV10": {"on_each_member's_sign": {"agree": 2, "disagree": 0}, "on_each_pair's_order": {"agree": 1, "disagree": 0}, "mean_difference": 0.225, "mean_absolute_difference_as_percent_of_the_mean_size": 4.1, "mean_absolute_difference_in_changes_between_members_as_percent_of_their_mean_size": 9.9}, "rev-vdW-DF2 against r²SCAN+rVV10": {"on_each_member's_sign": {"agree": 2, "disagree": 0}, "on_each_pair's_order": {"agree": 1, "disagree": 0}, "mean_difference": -0.625, "mean_absolute_difference_as_percent_of_the_mean_size": 11.3, "mean_absolute_difference_in_changes_between_members_as_percent_of_their_mean_size": 23.9}, "RPBE against r²SCAN+rVV10": {"on_each_member's_sign": {"agree": 2, "disagree": 0}, "on_each_pair's_order": {"agree": 1, "disagree": 0}, "mean_difference": -1.22, "mean_absolute_difference_as_percent_of_the_mean_size": 22.0, "mean_absolute_difference_in_changes_between_members_as_percent_of_their_mean_size": 70.4}}}, {"quantity": "the reaction energy, in eV", "methods_and_checks": ["Plane-wave PAW DFT on slabs in VASP 6.6.1, with no zero-point terms. A learned potential proposed the structures, r²SCAN+rVV10 converged them, and any other method is a single point on those. Against seven measured activation energies of eliminations from silanes, halodisilanes and germanes in the gas, r²SCAN+rVV10 with zero-point terms was off by 0.18 eV on average (8%), and missed our mark on the changes between like reactions (0.28 eV off, or about 100% of their mean size). On those molecules ωB97M-V (7%) and CCSD(T) (5%) met our marks. Taking SiF₂, SiCl₂, GeCl₂ or GeBr₂ out of a whole dimer on a perfect (100) terrace needed about twice the energy that their measured desorption temperatures imply (2.1 eV or 93% more, for an assumed prefactor of 10¹⁴ per second), which missed our mark, so a real face probably loses them by another route. These checks, and any counts of repeated searches, are from calculations in our DFT code, another code. The quickest 26 of 28 steps that were searched afresh in both codes had the same sort of outcome, though in one a search found only a part of the path. Their r²SCAN+rVV10 barriers and other energies differed by a mean 0.018 eV (under 2%), and by at most 0.05 eV but for two reaction energies (0.13 and 0.28 eV), whose searches probably found different products. The other 2 weren't compared. RPBE has no dispersion term, so can put a state that dispersion binds, as it does a large adsorbed molecule, far too high. The methods' agreement is therefore also counted without it."], "members": [{"member": "-2", "note": "Its own record lists a doubt.", "r²SCAN+rVV10": 5.19, "HSE06-D3(BJ)": 5.45, "rev-vdW-DF2": 4.48, "RPBE": 3.5}, {"member": "2", "note": "Its own record lists a doubt.", "r²SCAN+rVV10": 5.9, "HSE06-D3(BJ)": 6.09, "rev-vdW-DF2": 5.36, "RPBE": 4.55}], "agreement": {"margin": 0.03, "all methods but RPBE": {"on_each_member's_sign": {"agree": 2, "disagree": 0}, "on_each_pair's_order": {"agree": 1, "disagree": 0}}, "all methods": {"on_each_member's_sign": {"agree": 2, "disagree": 0}, "on_each_pair's_order": {"agree": 1, "disagree": 0}}, "HSE06-D3(BJ) against r²SCAN+rVV10": {"on_each_member's_sign": {"agree": 2, "disagree": 0}, "on_each_pair's_order": {"agree": 1, "disagree": 0}, "mean_difference": 0.225, "mean_absolute_difference_as_percent_of_the_mean_size": 4.1, "mean_absolute_difference_in_changes_between_members_as_percent_of_their_mean_size": 9.9}, "rev-vdW-DF2 against r²SCAN+rVV10": {"on_each_member's_sign": {"agree": 2, "disagree": 0}, "on_each_pair's_order": {"agree": 1, "disagree": 0}, "mean_difference": -0.625, "mean_absolute_difference_as_percent_of_the_mean_size": 11.3, "mean_absolute_difference_in_changes_between_members_as_percent_of_their_mean_size": 23.9}, "RPBE against r²SCAN+rVV10": {"on_each_member's_sign": {"agree": 2, "disagree": 0}, "on_each_pair's_order": {"agree": 1, "disagree": 0}, "mean_difference": -1.52, "mean_absolute_difference_as_percent_of_the_mean_size": 27.4, "mean_absolute_difference_in_changes_between_members_as_percent_of_their_mean_size": 47.9}}}]}